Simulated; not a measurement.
{"formula": "Cu2ZnSbS4", "space_group": "I-42m", "property": "electric field gradients and quadrupole couplings", "method": {"name": "r²SCAN", "program": "dft", "known_error": "In our tests on 74 crystals, 83 quadrupole couplings of various elements lay typically 10% from the measured ones, and within 25% four times in five, though small ones can be far off."}, "notes": ["The gradients are for atoms at rest. Vzz is the tensor's principal value of largest size. A coupling is the size of eQVzz/h, for the isotope's tabulated quadrupole moment Q (Stone, IAEA, INDC(NDS)-0833, 2021).", "Spin–orbit coupling is left out, which can move the gradients at and beside Sb. In our tests it moved some heavy elements' by next to nothing, and Bi's in Bi₂Se₃ by over half."], "caution": "Some of these results are doubtful; see the notes after them.", "values": {"sites": {"Cu": {"Vzz_1e21_V_per_m2": -1.41, "asymmetry": 0.0, "Vzz_axis": "along c", "isotope": "63Cu", "quadrupole_coupling_size_MHz": 7.49, "highest_NQR_line_MHz": 3.74}, "Zn": {"Vzz_1e21_V_per_m2": -0.97, "asymmetry": 0.0, "isotope": "67Zn", "quadrupole_coupling_size_MHz": 2.87, "highest_NQR_line_MHz": 0.861}, "Sb": {"Vzz_1e21_V_per_m2": 3.21, "asymmetry": 0.0, "isotope": "121Sb", "quadrupole_coupling_size_MHz": 42.1, "highest_NQR_line_MHz": 12.6}, "S": {"Vzz_1e21_V_per_m2": 9.44, "asymmetry": 0.32, "isotope": "33S", "quadrupole_coupling_size_MHz": 15.8, "highest_NQR_line_MHz": 8.05}}}, "structure": {"cell": {"a": 5.49, "c": 10.847}, "sites": [["Cu", "4d", 0, 0.5, 0.25], ["Zn", "2a", 0, 0, 0], ["Sb", "2b", 0, 0, 0.5], ["S", "8i", 0.2323, 0.2323, 0.1373]], "relaxed_in": "r²SCAN", "starting_structure": "a calculated one from the Open Quantum Materials Database"}, "ground_state": {"method": "r²SCAN", "program": "dft", "energy_above_hull_meV_per_atom": 101, "magnetic_order": "none"}, "notes_on_the_results": {"notes": ["By Löwdin's projections, Cu's d orbitals hold 9.76 electrons, and dxy + dx²−y² − (dxz + dyz)/2 − dz² is −0.05, with z along the axis of Vzz. These counts move charge from anions to cations, so they compare only between sites with like neighbours, and to about 0.03 electron. A positive imbalance makes Vzz more positive, but uneven p orbitals, which aren't counted, often outweigh it.", "At Zn, Sb and S, a coarser mesh of k-points may change the gradient by up to a quarter, or by 0.04 × 10²¹ V/m² where it is small."]}, "run_times": {"this_property": ["r²SCAN single point with electric field gradients (8 atoms, 15×15×15 k-mesh): 22 s on 16 vCPUs (AMD EPYC).", "r²SCAN single point with electric field gradients (8 atoms, 1,152 k-points): 27 s on 4 vCPUs (AMD EPYC).", "r²SCAN single point (8 atoms, 600 k-points): 24 s on 4 vCPUs (AMD EPYC).", "Together these used 9.3 vCPU-minutes."]}}